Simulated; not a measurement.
{"formula": "Mg2CoTa2O8", "space_group": "C2/c", "property": "phonon spectrum", "method": {"name": "harmonic phonons by finite displacements in r²SCAN+U", "program": "The DFT code for the forces and phonopy 4.13 for the interpolation, with our own scripts for the force constants and sums", "known_error": "In our tests of r²SCAN on magnetic insulators, mostly with a U, the highest optical frequency at Γ, without any longitudinal shift, was typically 1% from the measured one and at worst 35% (17 crystals), and the entropy, which lacks the spins' part, up to 22% too low (4)."}, "notes": ["The force constants are from frozen waves at 6 distinct wavevectors, on a superlattice that is at least 10 Å across.", "The LO–TO splitting is from Born charges and ε∞ found by perturbation theory with PBEsol+U, on the crystal as relaxed in PBEsol+U, with a U of 3.32 eV on Co, so the longitudinal modes and the highest frequency are less sure than the rest.", "The sums over the modes are given whether or not the crystal survives to each temperature, and leave out anharmonicity, thermal expansion and the spins' part.", "An instability between the calculated wavevectors could be missed, as could a weak one to a uniform strain.", "The Debye temperature is that of a Debye spectrum with the same mean frequency, and can lie far from the usual one, which rests on the sound waves.", "The dispersion's lines are in the reciprocal axes of the conventional cell, and run from Γ up to the wave that doubles the primitive cell. A point with * is interpolated, which is least sure for the lowest branches, and can make a real mode imaginary. At ζ = 0 the longitudinal modes have their shift for that direction.", "Wavevectors q are in the reciprocal axes of the conventional cell.", "The values leave out spin–orbit coupling.", "The remaining notes are on the crystal's structure and ground state.", "In our tests on oxides, the gap in r²SCAN with a U missed measured ones by 0.5 eV on average, and was about as often too wide as too narrow.", "r²SCAN+U can choose the wrong magnetic order, or give one to a crystal that really has none."], "caution": "The crystal's structure or ground state is in some doubt; see the notes after the results.", "structure": {"cell": {"a": 18.88, "b": 5.942, "c": 5.146, "beta": 89.99}, "sites": [["Mg", "8f", 0.228, 0.1421, 0.2459], ["Co", "4e", 0, 0.1453, 0.25], ["Ta", "8f", 0.1154, 0.3344, 0.7444], ["O", "8f", 0.0585, 0.1251, 0.5884], ["O", "8f", 0.0705, 0.3895, 0.0805], ["O", "8f", 0.1864, 0.3968, 0.4558], ["O", "8f", 0.1909, 0.1456, 0.8823]], "relaxed_in": "r²SCAN+U (U = 2.3 eV on Co)", "starting_structure": "a calculated one from the Materials Project"}, "values": {"has_imaginary_modes": false, "highest_frequency_cm-1": 865, "optical_frequencies_at_gamma_cm-1": [83, 86, 96, 118, 122, 131, 148, 157, 161, 161, 176, 178, 193, 196, 196, 203, 210, 220, 233, 238, 244, 247, 251, 258, 261, 282, 282, 286, 294, 304, 317, 320, 330, 336, 336, 342, 348, 349, 359, 368, 375, 381, 401, 416, 422, 430, 443, 448, 463, 474, 474, 497, 502, 506, 516, 526, 533, 539, 544, 545, 546, 596, 603, 606, 606, 610, 617, 679, 682, 703, 765, 803, 820, 822, 863], "frequencies_at_zone_boundary_cm-1": {"q = (1, 0, 0)": [47, 48, 53, 55, 90, 100, 111, 126, 129, 138, 145, 168, 169, 175, 184, 187, 188, 197, 208, 210, 223, 230, 244, 251, 252, 256, 270, 274, 279, 280, 296, 298, 309, 320, 321, 334, 335, 340, 342, 352, 357, 365, 367, 368, 393, 394, 421, 423, 430, 432, 465, 467, 486, 493, 496, 513, 516, 516, 525, 527, 530, 547, 553, 576, 585, 592, 605, 613, 614, 629, 687, 697, 765, 797, 803, 820, 833, 863], "q = (1/2, 1/2, 0)": [64, 73, 84, 85, 88, 112, 118, 126, 128, 138, 154, 169, 173, 183, 188, 192, 194, 214, 220, 220, 225, 237, 248, 254, 258, 263, 264, 265, 271, 278, 289, 291, 299, 304, 310, 315, 333, 338, 359, 366, 367, 377, 378, 395, 399, 404, 411, 415, 416, 423, 439, 439, 464, 474, 497, 508, 509, 523, 528, 531, 534, 545, 555, 559, 598, 600, 607, 613, 652, 670, 678, 693, 720, 764, 797, 841, 849, 862], "q = (1, 0, 1/2)": [73, 73, 98, 98, 99, 99, 122, 122, 134, 134, 155, 155, 170, 170, 184, 184, 210, 210, 214, 214, 221, 221, 243, 243, 256, 256, 263, 263, 276, 276, 286, 286, 295, 295, 312, 312, 317, 317, 358, 358, 369, 369, 380, 380, 386, 386, 409, 409, 433, 433, 448, 448, 470, 470, 512, 512, 523, 523, 528, 528, 540, 540, 564, 564, 593, 593, 623, 623, 678, 678, 686, 686, 736, 736, 816, 816, 844, 844], "q = (0, 0, 1/2)": [75, 75, 93, 93, 101, 101, 121, 121, 142, 142, 148, 148, 171, 171, 184, 184, 210, 210, 219, 219, 233, 233, 235, 235, 252, 252, 255, 255, 272, 272, 287, 287, 302, 302, 316, 316, 328, 328, 342, 342, 371, 371, 374, 374, 394, 394, 409, 409, 431, 431, 451, 451, 472, 472, 509, 509, 522, 522, 535, 535, 542, 542, 555, 555, 601, 601, 622, 622, 649, 649, 716, 716, 734, 734, 814, 814, 843, 843], "q = (1/2, 1/2, 1/2)": [90, 91, 100, 100, 110, 114, 119, 120, 130, 138, 152, 155, 173, 182, 182, 192, 210, 214, 226, 228, 229, 239, 239, 241, 241, 256, 261, 262, 268, 278, 290, 294, 298, 300, 319, 322, 337, 342, 352, 352, 360, 366, 382, 386, 395, 396, 398, 401, 412, 413, 440, 442, 458, 464, 498, 506, 518, 526, 538, 547, 548, 550, 556, 562, 573, 588, 638, 645, 650, 669, 691, 702, 727, 733, 810, 817, 846, 849]}, "dispersion_cm-1": {"(ζ, 0, 0)": {"ζ = 0": [0, 0, 0, 83, 86, 96, 118, 123, 131, 148, 161, 161, 162, 176, 178, 196, 196, 199, 203, 210, 220, 233, 244, 247, 249, 258, 261, 271, 283, 286, 294, 304, 307, 317, 319, 330, 336, 337, 342, 349, 359, 365, 368, 375, 381, 401, 416, 422, 430, 448, 463, 465, 474, 494, 497, 506, 516, 516, 527, 533, 544, 545, 546, 554, 596, 603, 606, 610, 617, 623, 682, 703, 765, 790, 803, 820, 829, 863], "ζ = 1/2*": [26, 26, 52, 73, 73, 99, 122, 127, 132, 140, 146, 166, 169, 175, 181, 189, 195, 197, 207, 209, 222, 230, 244, 249, 250, 256, 269, 271, 281, 282, 295, 301, 308, 319, 320, 333, 335, 339, 342, 350, 358, 365, 368, 371, 386, 398, 419, 422, 431, 438, 465, 466, 480, 495, 495, 510, 514, 516, 526, 529, 537, 547, 550, 564, 590, 602, 604, 609, 617, 627, 684, 701, 765, 794, 803, 820, 831, 863], "ζ = 1": [47, 48, 53, 55, 90, 100, 111, 126, 129, 138, 145, 168, 169, 175, 184, 187, 188, 197, 208, 210, 223, 230, 244, 251, 252, 256, 270, 274, 279, 280, 296, 298, 309, 320, 321, 334, 335, 340, 342, 352, 357, 365, 367, 368, 393, 394, 421, 423, 430, 432, 465, 467, 486, 493, 496, 513, 516, 516, 525, 527, 530, 547, 553, 576, 585, 592, 605, 613, 614, 629, 687, 697, 765, 797, 803, 820, 833, 863]}, "(0, ζ, 0)": {"ζ = 0": [0, 0, 0, 83, 86, 96, 118, 122, 131, 148, 157, 161, 164, 176, 178, 193, 196, 197, 203, 210, 220, 233, 238, 245, 251, 258, 261, 263, 282, 283, 286, 294, 314, 317, 319, 330, 336, 337, 342, 348, 349, 359, 368, 375, 389, 416, 420, 422, 430, 443, 463, 463, 474, 474, 502, 506, 516, 517, 526, 533, 539, 544, 546, 559, 596, 606, 606, 610, 612, 662, 679, 703, 728, 765, 820, 822, 845, 863], "ζ = 1/2*": [60, 78, 84, 84, 87, 113, 118, 126, 128, 137, 155, 171, 171, 183, 188, 191, 195, 213, 217, 220, 230, 235, 251, 254, 255, 261, 264, 266, 270, 283, 283, 292, 296, 310, 311, 313, 334, 338, 358, 366, 368, 376, 377, 393, 400, 405, 410, 416, 416, 423, 438, 441, 463, 477, 496, 508, 509, 524, 526, 533, 533, 544, 556, 560, 597, 600, 607, 614, 652, 668, 679, 692, 720, 764, 798, 840, 849, 862], "ζ = 1": [47, 48, 53, 55, 90, 100, 111, 126, 129, 138, 145, 168, 169, 175, 184, 187, 188, 197, 208, 210, 223, 230, 244, 251, 252, 256, 270, 274, 279, 280, 296, 298, 309, 320, 321, 334, 335, 340, 342, 352, 357, 365, 367, 368, 393, 394, 421, 423, 430, 432, 465, 467, 486, 493, 496, 513, 516, 516, 525, 527, 530, 547, 553, 576, 585, 592, 605, 613, 614, 629, 687, 697, 765, 797, 803, 820, 833, 863]}, "(0, 0, ζ)": {"ζ = 0": [0, 0, 0, 83, 86, 96, 118, 124, 131, 148, 157, 161, 161, 178, 180, 196, 196, 196, 203, 210, 220, 233, 240, 244, 247, 258, 261, 265, 283, 286, 293, 294, 304, 319, 330, 333, 336, 337, 342, 349, 359, 368, 374, 375, 381, 401, 416, 422, 430, 447, 448, 463, 474, 497, 502, 506, 509, 516, 533, 538, 544, 545, 546, 588, 596, 603, 606, 610, 617, 642, 682, 703, 748, 765, 803, 820, 834, 863], "ζ = 1/4*": [44, 52, 83, 90, 93, 110, 116, 130, 136, 144, 144, 154, 169, 172, 179, 188, 188, 208, 220, 221, 226, 228, 236, 240, 245, 258, 264, 265, 269, 279, 289, 301, 306, 307, 311, 322, 330, 331, 333, 351, 356, 360, 382, 385, 396, 403, 421, 424, 426, 444, 450, 451, 458, 486, 506, 509, 514, 519, 534, 536, 540, 543, 549, 570, 594, 604, 609, 624, 639, 646, 689, 715, 739, 757, 807, 824, 828, 858], "ζ = 1/2": [75, 75, 93, 93, 101, 101, 121, 121, 142, 142, 148, 148, 171, 171, 184, 184, 210, 210, 219, 219, 233, 233, 235, 235, 252, 252, 255, 255, 272, 272, 287, 287, 302, 302, 316, 316, 328, 328, 342, 342, 371, 371, 374, 374, 394, 394, 409, 409, 431, 431, 451, 451, 472, 472, 509, 509, 522, 522, 535, 535, 542, 542, 555, 555, 601, 601, 622, 622, 649, 649, 716, 716, 734, 734, 814, 814, 843, 843]}}, "density_of_states": {"bin_width_cm-1": 50, "percent_of_modes": [0, 6, 8, 8, 10, 10, 9, 8, 7, 4, 9, 5, 4, 3, 2, 1, 4, 1]}, "mean_frequency_cm-1": 380, "mean_frequency_by_element_cm-1": {"Mg": 334, "Co": 198, "Ta": 182, "O": 465}, "debye_temperature_of_the_mean_frequency_K": 730, "widest_gap_cm-1": 0, "zero_point_energy_meV_per_atom": 70.8, "vibrational_free_energy_meV_per_atom": {"50 K": 71, "100 K": 69, "200 K": 62, "298 K": 47, "600 K": -34, "1000 K": -196}, "vibrational_entropy_J_per_K_mol_atoms": {"50 K": 1.0, "100 K": 4.0, "200 K": 11.3, "298 K": 17.9, "600 K": 32.6, "1000 K": 44.7}, "isochoric_heat_capacity_J_per_K_mol_atoms": {"50 K": 2.3, "100 K": 6.9, "200 K": 14.4, "298 K": 18.6, "600 K": 22.9, "1000 K": 24.2}, "isochoric_specific_heat_at_298_K_J_per_g_K": 0.404, "mean_on_site_force_constant_N_per_m": {"Mg": 183, "Co": 155, "Ta": 588, "O": 237}, "rms_displacement_along_one_axis_at_298_K_Å": {"Mg": 0.076, "Co": 0.074, "Ta": 0.06, "O": 0.076}, "rms_displacement_along_one_axis_at_0_K_Å": {"Mg": 0.05, "Co": 0.041, "Ta": 0.028, "O": 0.054}, "rms_displacement_by_axis_at_298_K_Å": {"Mg": {"a": 0.086, "b": 0.071, "c": 0.07}, "Co": {"a": 0.08, "b": 0.072, "c": 0.069}, "Ta": {"a": 0.061, "b": 0.061, "c": 0.058}, "O": {"a": 0.079, "b": 0.076, "c": 0.074}}}, "ground_state": {"method": "r²SCAN+U", "program": "dft", "energy_above_hull_meV_per_atom": 17, "magnetic_order": "ferromagnetic", "kind_of_order_is_decided_in_this_method": false}, "notes_on_the_results": {"notes": ["The optical frequencies at Γ are without the shift of the longitudinal modes, which takes none above the highest.", "The zone's boundary is listed only where a wave doubles the cell. The softest mode there has 67% of its kinetic energy on Ta, 17% on O and 15% on Co, and moves the atoms mostly along c.", "The spectrum has no gap wider than 6 cm⁻¹.", "The forces are those of its calculated ferromagnetic order at 0 K.", "The remaining notes are on the crystal's structure and ground state.", "The magnetic order is undecided, since the lowest states are too close to rank with confidence.", "The gap depends on the order: in r²SCAN+U and on the same k-points, another state, with opposed spins and no net moment, has a gap that is 0.10 eV wider."]}, "run_times": {"this_property": ["r²SCAN+U single point, 182 runs (spin-polarised): from 22 s (26 atoms, 72 k-points) to 4.3 min (52 atoms, 36 k-points) on 16 vCPUs, summing to 5.0 h.", "PBEsol+U single point, 2 runs (26 atoms, 36 k-points, spin-polarised): 18 to 23 s each on 4 vCPUs (Intel Xeon).", "PBEsol+U single point (26 atoms, 128 k-points, spin-polarised): 21 s on 16 vCPUs (Intel Xeon).", "PBEsol+U search for the lowest filling of the orbitals (26 atoms, 15 k-points, spin-polarised, light settings): 3.7 min on 4 vCPUs (Intel Xeon).", "PBEsol+U relaxation (26 atoms, 36 k-points, spin-polarised, 6 steps): 18 s on 16 vCPUs (Intel Xeon).", "PBEsol+U single point with band energies, 3 runs (26 atoms, 128 k-points, spin-polarised): from 12 s (bands at 17 k-points) to 31 s (bands at 62 k-points) on 16 vCPUs, summing to 71 s.", "PBEsol+U DFPT permittivity and Born charges with their ground state (26 atoms, 60 k-points, 288-point k-mesh for the field's response in a reduced basis, spin-polarised): 9.3 min on 32 vCPUs (Intel Xeon).", "phonopy, phonon spectrum and thermal properties from given force constants (26 atoms): 11 s on 4 vCPUs (AMD EPYC).", "phonopy, phonon density of states from given force constants (26 atoms): 5 s on 4 vCPUs (AMD EPYC).", "phonopy, phonon dispersion from given force constants (26 atoms): 2 s on 4 vCPUs (AMD EPYC).", "Together these used 85 vCPU-hours."]}}